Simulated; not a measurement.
{"formula": "La6NiCl11", "space_group": "C2/m", "property": "band gap", "method": {"name": "HSE06, without phonons or spin–orbit coupling", "program": "dft", "known_error": "We have no test on such magnets, and in our tests on 44 magnetic insulators of 3d metals HSE06 missed the measured gap by 0.7 eV on average."}, "notes": ["The least direct gap is taken within one spin.", "If this gap lies between the filled and the empty d levels of Ni, HSE06 may overstate it, since in pyrite it sets such levels over 1 eV farther apart than GW does (Zhang and Jiang, 2021, Front. Chem. 9, 747972).", "HSE06's band edges were sought on its k-mesh, at points where the ground state's bands lie at or near their edges, and where its own levels pointed to a narrower gap. So a place that symmetry doesn't fix is usually taken from those bands, and is only rough.", "Coordinates of k are in the reciprocal axes of the conventional cell.", "The remaining notes are on the crystal's structure and ground state.", "r²SCAN+rVV10 can choose the wrong magnetic order, or give one to a crystal that really has none."], "caution": "The crystal's structure or ground state is in some doubt; see the notes after the results.", "structure": {"cell": {"a": 10.415, "b": 12.861, "c": 7.408, "beta": 96.29}, "sites": [["La", "4i", 0.1845, 0, 0.2272], ["La", "8j", 0.1477, 0.155, 0.7617], ["Ni", "2a", 0, 0, 0], ["Cl", "2c", 0, 0, 0.5], ["Cl", "4i", 0.3163, 0, 0.6162], ["Cl", "8j", 0.1202, 0.2182, 0.3591], ["Cl", "8j", 0.1499, 0.3572, 0.9385]], "relaxed_in": "r²SCAN+rVV10", "starting_structure": "a guess, made by putting other elements into another crystal's structure, and relaxing or resizing it with learned potentials"}, "values": {"band_gap_eV": 0.41, "gap_type": "indirect", "valence_top_at": "zone-boundary point k = (0, 1, 0)", "conduction_bottom_at": "near k = (0.39, 0.03, −0.03)", "least_direct_gap_eV": 0.47, "least_direct_gap_at": "near k = (0.61, 0, 0)", "sizes_of_the_largest_moments_within_atomic_spheres_μB": {"Ni": 0.2}}, "ground_state": {"method": "r²SCAN+rVV10", "program": "dft", "energy_above_hull_meV_per_atom": 0, "band_gap_eV": 0.06, "magnetic_order": "ferromagnetic", "kind_of_order_is_decided_in_this_method": false}, "notes_on_the_results": {"notes": ["Both edges belong to the majority spin.", "The remaining notes are on the crystal's structure and ground state.", "The magnetic order is undecided, since the lowest states are too close to rank with confidence. The spins lie 7.4 Å or more apart and hardly couple, so they would be paramagnetic at all but the lowest temperatures."]}, "run_times": {"this_property": ["HSE06 single point with band energies, 3 runs (18 atoms, 16 k-points, spin-polarised): from 55 s (bands at 4 k-points) to 3.1 min (bands at 10 k-points) on 16 vCPUs, summing to 6.2 min.", "PBEsol+U single point (18 atoms, 8 k-points, spin-polarised): 15 s on 4 vCPUs (Intel Xeon).", "HSE06 single point (18 atoms, 16 k-points, spin-polarised): 85 s on 16 vCPUs (Intel Xeon).", "Together these used 2.1 vCPU-hours."]}}